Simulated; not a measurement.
{"formula": "PtAsSe", "space_group": "P2_13", "property": "Bader charges", "method": {"name": "r²SCAN, with Bader's analysis of the density", "program": "our DFT code", "known_error": "In our tests on over 100 crystals, our DFT code's and VASP's mean charges of an element differed by 0.01 e in the median, and by about 0.3 e at most, in perchlorates, where our DFT code's match a calculation with all the electrons."}, "notes": ["A Bader charge is not an oxidation state: in a salt it's usually smaller, and in an alloy it also counts how the atoms share the space.", "Our own script averages the atoms' charges, and gives any maximum of the density on a bond between two like atoms of a non-metal or metalloid to those atoms.", "Electrons between the atoms, as in an electride, count as an atom's unless the density has a maximum there.", "The values leave out spin–orbit coupling."], "structure": {"cell": {"a": 6.14}, "sites": [["Pt", "4a", 0.0095, 0.0095, 0.0095], ["As", "4a", 0.6169, 0.6169, 0.6169], ["Se", "4a", 0.3847, 0.3847, 0.3847]], "relaxed_in": "r²SCAN", "starting_structure": "a calculated one from the Alexandria database"}, "values": {"mean_charges_e": {"Pt": -0.17, "As": 0.39, "Se": -0.22}, "mean_basin_volumes_Å3": {"Pt": 19.6, "As": 17.5, "Se": 20.8}}, "ground_state": {"method": "r²SCAN", "program": "our DFT code", "energy_above_hull_meV_per_atom": 91, "magnetic_order": "none"}, "run_times": {"this_property": ["Our DFT code, r²SCAN single point with Bader charges (12 atoms, 432 k-points): 54 s on 4 vCPUs (Intel Xeon)."]}}